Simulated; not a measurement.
{"formula": "SrBiSbO6", "space_group": "P-31c", "property": "spin–orbit splittings at the band edges", "method": {"name": "r²SCAN with spin–orbit coupling", "program": "dft", "known_error": "In our tests on 11 semiconductors with no atom heavier than tellurium, r²SCAN's split-off energies were typically 5% under the measured ones (in Carrier and Wei, arXiv:cond-mat/0403409), while its gaps are usually too narrow, and its spin splittings have had only one test against measurement (Sakano et al., arXiv:1205.3005)."}, "notes": ["The bands, and so the gap, were made self-consistent with spin–orbit coupling, with no atom moved.", "The crystal has an inversion, which with time reversal keeps every level twofold, so no band's spins are split.", "The remaining notes are on the crystal's structure and ground state.", "The gap in r²SCAN is typically 20 to 30% too narrow, by our tests."], "structure": {"cell": {"a": 5.435, "c": 10.744}, "sites": [["Sr", "2b", 0, 0, 0], ["Bi", "2c", "1/3", "2/3", 0.25], ["Sb", "2d", "2/3", "1/3", 0.25], ["O", "12i", 0.0151, 0.3814, 0.6445]], "relaxed_in": "r²SCAN", "starting_structure": "a calculated one from the Alexandria database"}, "values": {"r²SCAN_gap_without_the_coupling_eV": 2.3, "r²SCAN_gap_with_the_coupling_eV": 2.33, "valence_top_at": "H", "conduction_bottom_at": "Γ", "valence_spin_splitting_meV": 0, "valence_spin_splitting_coefficient_α_eV_Å": 0, "conduction_spin_splitting_meV": 0, "conduction_spin_splitting_coefficient_α_eV_Å": 0}, "ground_state": {"method": "r²SCAN", "program": "dft", "energy_above_hull_meV_per_atom": 14, "magnetic_order": "none"}, "notes_on_the_results": {"notes": ["Without the coupling, neither edge is a threefold level that lies clear of the other bands, so no split-off energy is given."]}, "run_times": {"this_property": ["r²SCAN+SOC single point with band energies (18 atoms, 48 k-points, with a search for the band edges over many further k-points): 16 s on 16 vCPUs (AMD EPYC)."]}}